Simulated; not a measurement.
{"formula": "Rb2Ni3NpS6", "space_group": "Fmmm", "property": "electric field gradients and quadrupole couplings", "method": {"name": "r²SCAN", "program": "our DFT code", "known_error": "In our tests on 74 crystals, none a known magnet or with a U, 83 quadrupole couplings lay typically 10% from the measured ones, but small ones can be far off, and in four salts with nearly degenerate d orbitals Fe's Mössbauer splittings were mostly 1.6 to 3 times too large."}, "notes": ["The gradients are for atoms at rest. Vzz is the tensor's principal value of largest size. A coupling is the size of eQVzz/h, for the isotope's tabulated quadrupole moment Q (Stone, IAEA, INDC(NDS)-0833, 2021). A site's number counts its element's sites in the structure's order.", "Spin–orbit coupling is left out, which can move the gradients at and beside Np. In our tests it moved some heavy elements' by next to nothing, and Bi's in Bi₂Se₃ by over half.", "The gradients are those of the magnetic state, whose order, uneven filling of the orbitals or slight distortion can give a site a gradient or an asymmetry that the structure's symmetry forbids. Where it makes a site's atoms differ, the largest is given. An NQR line leaves out the hyperfine field of that order, which would split it.", "The remaining notes are on the crystal's structure and ground state.", "A partly filled 5f shell has several states in r²SCAN, and a calculation can end in one that is up to 0.1 eV per atom above the lowest, with another gap and another ranking of the magnetic orders.", "The ground state's moments on neptunium are the spins alone, without the orbital moments that spin–orbit coupling brings. The real moments on neptunium, and their order, may be quite different, or they may vanish.", "r²SCAN puts the filled 5f levels of neptunium too high and the empty ones too low, so the real gap may be much wider than r²SCAN's.", "r²SCAN can choose the wrong magnetic order, or give one to a crystal that really has none."], "caution": "Some of these results are doubtful; see the notes after them.", "structure": {"cell": {"a": 9.477, "b": 14.446, "c": 16.547}, "sites": [["Rb", "8f", 0.25, 0.25, 0.25], ["Rb", "8h", 0, 0.2077, 0], ["Ni", "8g", 0.3133, 0, 0], ["Ni", "16n", 0.1562, 0, 0.1517], ["Np", "8i", 0, 0, 0.3317], ["S", "16m", 0, 0.1033, 0.1924], ["S", "32p", 0.2022, 0.104, 0.4033]], "relaxed_in": "r²SCAN", "starting_structure": "a guess, made by putting other elements into another crystal's structure, and relaxing or resizing it with learned potentials"}, "values": {"sites": {"Rb1": {"Vzz_1e21_V_per_m2": 1.14, "asymmetry": 0.44, "Vzz_axis": "along a", "isotope": "87Rb", "quadrupole_coupling_size_MHz": 3.69, "highest_NQR_line_MHz": 1.9}, "Rb2": {"Vzz_1e21_V_per_m2": 1.48, "asymmetry": 0.27, "Vzz_axis": "along b", "isotope": "87Rb", "quadrupole_coupling_size_MHz": 4.78, "highest_NQR_line_MHz": 2.42}, "Ni1": {"Vzz_1e21_V_per_m2": -11.2, "asymmetry": 0.29, "isotope": "61Ni", "quadrupole_coupling_size_MHz": 43.9, "highest_NQR_line_MHz": 22.2}, "Ni2": {"Vzz_1e21_V_per_m2": -10.9, "asymmetry": 0.33, "isotope": "61Ni", "quadrupole_coupling_size_MHz": 42.9, "highest_NQR_line_MHz": 21.8}, "Np": {"Vzz_1e21_V_per_m2": null}, "S1": {"Vzz_1e21_V_per_m2": -8.26, "asymmetry": 0.3, "isotope": "33S", "quadrupole_coupling_size_MHz": 13.9, "highest_NQR_line_MHz": 7.03}, "S2": {"Vzz_1e21_V_per_m2": -8.95, "asymmetry": 0.24, "isotope": "33S", "quadrupole_coupling_size_MHz": 15.0, "highest_NQR_line_MHz": 7.58}}}, "ground_state": {"method": "r²SCAN", "program": "our DFT code", "energy_above_hull_meV_per_atom": 6, "magnetic_order": "ferromagnetic", "kind_of_order_is_decided_in_this_method": false}, "notes_on_the_results": {"notes": ["In 10²¹ V/m², Vzz comes out as −2.77 (asymmetry 0.72) at Np. That isn't given as a value, since the f shell may be partly filled, and this calculation can't be relied on for which of its orbitals are filled.", "The gradient at Ni1 and Ni2 is less sure than the known error says. In our repeats of gradients over 0.3 × 10²¹ V/m² that passed our other checks, our DFT code's and VASP's sizes differed by over a quarter at 17 of 48 sites of Ni and 12 of 44 of Ir, against 4% of all others.", "The remaining notes are on the crystal's structure and ground state.", "The magnetic order is undecided, since an order that lay near or below parallel spins in rougher runs has no final run on this structure.", "A distortion to a lower symmetry shifts atoms by up to 0.04 Å, which is averaged out in the structure that is given."]}, "run_times": {"this_property": ["Our DFT code, r²SCAN single point with electric field gradients (48 atoms, 40 k-points, spin-polarised): 5.8 min on 16 vCPUs (Intel Xeon)."]}}